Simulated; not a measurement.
{"formula": "PbScO(AsO4)", "space_group": "C2/c", "property": "effective masses", "method": {"name": "r²SCAN without spin–orbit coupling or phonons, as the bare bands' conductivity masses, averaged over each edge's carriers at 300 K", "program": "The DFT code and BoltzTraP2 26.3.1", "known_error": "Without spin–orbit coupling, masses in compounds of Tl, Pb, Bi, Po or At can be far off, and in our tests on two lead chalcogenides were about four times the measured ones or more."}, "notes": ["A carrier's mass is the harmonic mean over directions.", "The distance to the next band is the least at one k-point, among the states within 0.1 eV of the edge.", "Spin–orbit coupling on its heavy atoms can change the masses markedly.", "Coordinates of k are in the reciprocal axes of the conventional cell.", "The remaining notes are on the crystal's structure and ground state.", "The gap in r²SCAN is typically 20 to 30% too narrow, by our tests.", "With spin–orbit coupling a gap in r²SCAN is usually too narrow, so it needn't be nearer the real one than the gap without."], "values": {"electron_mass_mₑ": 1.2, "electron_masses_by_direction_mₑ": {"at 10° from [10−1]": 0.76, "at 13° from [101]": 1.1, "along b": 3.8}, "electron_density_of_states_mass_mₑ": 3.8, "effective_density_of_conduction_states_at_300_K_per_cm3": 1.9e+20, "conduction_bottom_at": "near k = (0.37, 0.25, −0.45)", "distance_to_the_next_conduction_band_eV": 0.19, "hole_mass_mₑ": 1.7, "hole_masses_by_direction_mₑ": {"along b": 0.95, "at 9° from the normal to the ab plane": 2.3, "at 9° from a": 3.7}, "hole_density_of_states_mass_mₑ": 1.9, "effective_density_of_valence_states_at_300_K_per_cm3": 6.6e+19, "valence_top_at": "Γ", "distance_to_the_next_valence_band_eV": 0.33}, "structure": {"cell": {"a": 7.03, "b": 9.481, "c": 7.408, "beta": 114.04}, "sites": [["Pb", "4e", 0, 0.3111, 0.25], ["Sc", "4a", 0, 0, 0], ["As", "4e", 0, 0.682, 0.25], ["O", "4e", 0, 0.0772, 0.25], ["O", "8f", 0.1001, 0.2131, 0.6215], ["O", "8f", 0.1858, 0.4187, 0.9167]], "relaxed_in": "r²SCAN", "starting_structure": "a calculated one from the Alexandria database"}, "ground_state": {"method": "r²SCAN", "program": "dft", "energy_above_hull_meV_per_atom": 10, "magnetic_order": "none"}, "run_times": {"this_property": ["r²SCAN single point with band energies, 5 runs (16 atoms, 45 k-points): from 15 s (bands at 88 k-points) to 31 s (bands at 284 k-points) on 16 vCPUs (Intel Xeon), summing to 1.9 min.", "r²SCAN single point with band energies (16 atoms, 45 k-points, bands at 1 k-point): 18 s on 4 vCPUs (Intel Xeon).", "BoltzTraP2, band interpolation and Boltzmann transport (16 atoms, 4 bands, 590 irreducible k-points): 7 s on 4 vCPUs (Intel Xeon).", "Together these used 32 vCPU-minutes."]}}